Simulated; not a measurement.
{"formula": "HfTiRh2Bi2", "space_group": "Pm", "property": "effective masses", "method": {"name": "r²SCAN without spin–orbit coupling or phonons, as the bare bands' conductivity masses, averaged over each edge's carriers at 300 K", "program": "The DFT code and BoltzTraP2 26.3.1", "known_error": "We have no test on the edges of a gap that may lie between d levels, whose masses depend strongly on the functional."}, "notes": ["A carrier's mass is the harmonic mean over directions.", "The distance to the next band is the least at one k-point, among the states within 0.1 eV of the edge.", "Spin–orbit coupling on its heavy atoms can change the masses markedly.", "Coordinates of k are in the reciprocal axes of the conventional cell."], "caution": "The crystal's structure or ground state is in some doubt; see the notes after the results.", "values": {"electron_mass_mₑ": 2.5, "electron_masses_by_direction_mₑ": {"at 2° from a": 2.9, "across that direction": 2.4}, "electron_density_of_states_mass_mₑ": 2.8, "effective_density_of_conduction_states_at_300_K_per_cm3": 1.2e+20, "conduction_bottom_at": "zone-boundary point k = (0, 0.5, 0.5)", "distance_to_the_next_conduction_band_eV": 0.0, "hole_mass_mₑ": 0.67, "hole_masses_by_direction_mₑ": {"at 21° from a": 0.66, "along b": 0.68, "along [101]": 0.68}, "hole_density_of_states_mass_mₑ": 1.9, "effective_density_of_valence_states_at_300_K_per_cm3": 6.8e+19, "valence_top_at": "Γ", "distance_to_the_next_valence_band_eV": 0.0}, "structure": {"cell": {"a": 8.918, "b": 4.463, "c": 13.377, "beta": 109.47}, "sites": [["Hf", "1a", 0, 0, 0], ["Hf", "1a", 0.2506, 0, 0.499], ["Hf", "1a", 0.5012, 0, 0.0003], ["Hf", "1b", 0.1246, 0.5, 0.7489], ["Ti", "1a", 0.7486, 0, 0.4974], ["Ti", "1b", 0.3764, 0.5, 0.2503], ["Ti", "1b", 0.6246, 0.5, 0.7473], ["Ti", "1b", 0.8748, 0.5, 0.2498], ["Rh", "1a", 0.1866, 0, 0.8745], ["Rh", "1a", 0.4396, 0, 0.3728], ["Rh", "1a", 0.6879, 0, 0.8722], ["Rh", "1a", 0.9347, 0, 0.3737], ["Rh", "1b", 0.063, 0.5, 0.1281], ["Rh", "1b", 0.3159, 0.5, 0.6241], ["Rh", "1b", 0.566, 0.5, 0.1277], ["Rh", "1b", 0.8088, 0.5, 0.6217], ["Bi", "1a", 0.1257, 0, 0.251], ["Bi", "1a", 0.3782, 0, 0.7493], ["Bi", "1a", 0.6263, 0, 0.2507], ["Bi", "1a", 0.8702, 0, 0.7455], ["Bi", "1b", 0.2518, 0.5, 0.0031], ["Bi", "1b", 0.502, 0.5, 0.4968], ["Bi", "1b", 0.7503, 0.5, 0.999], ["Bi", "1b", 0.9963, 0.5, 0.4975]], "relaxed_in": "r²SCAN", "starting_structure": "a calculated one from the Open Quantum Materials Database"}, "ground_state": {"method": "r²SCAN", "program": "dft", "energy_above_hull_meV_per_atom": 6, "magnetic_order": "none"}, "notes_on_the_results": {"notes": ["Three bands meet at the valence top, to within 5 meV.", "The remaining notes are on the crystal's structure and ground state.", "Spin–orbit coupling narrows the gap in r²SCAN little, if at all. In our tests on such compounds of Pb, Bi or Po, that gap was typically 20 to 30% narrower than HSE06's, which may itself be too wide."]}, "run_times": {"this_property": ["r²SCAN single point with band energies, 6 runs (24 atoms, 48 k-points): from 44 s (bands at 39 k-points) to 4.7 min (bands at 320 k-points) on 16 vCPUs (AMD EPYC), summing to 19 min.", "BoltzTraP2, band interpolation and Boltzmann transport (24 atoms, 18 bands, 802 irreducible k-points): 29 s on 4 vCPUs (Intel Xeon).", "Together these used 5.0 vCPU-hours."]}}